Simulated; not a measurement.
{"material": "Gd₃Si₅ on AlGaAs₂(001)", "family": "semiconductors under one contact", "design": {"semiconductor": "AlGaAs2", "face": "(001)", "contact": "Gd3Si5"}, "name": "Gd₃Si₅ on AlGaAs₂(001)", "semiconductor": "AlGaAs2", "semiconductor_face": "(001)", "contact": "Gd3Si5", "contact_structure": "AlB₂ type with ordered vacancies", "contact_space_group": "P-62m", "spin": "none, so any magnetic order is left out", "terminating_element": null, "segregated_element": null, "method": "Periodic cells of alternating semiconductor and contact, each with two interfaces and its own orientation of the contact, which takes the strain. The learned potential PET-MAD chose each cell's endings and arrangement. Our DFT code then relaxed all but the semiconductor's middle in r²SCAN (PAW, 480 eV). A barrier joins r²SCAN's Fermi level to the bulk's HSE06 band edges through the electrostatic potential in that middle, with spin–orbit coupling in the valence edge. It and the interface energy are means of the cell's two interfaces. The interface energy is against the bulk semiconductor and the strained contact, whose strain energy is the learned potential's, at the chemical potentials given, which are in the middle of any range that is left free, and against the pure element for any added atoms. That with no reservoir has each cell at the potentials that favour it least, of those that the two crystals allow with the difference between the two mixed elements held as given. A relaxation has settled once its forces are under 0.12 eV/Å and the next step promises under 0.03 eV, or once they are under 0.35 eV/Å and two steps have gained under 0.03 eV.", "check_against_measurements": {"summary": "The calculated electron barriers were compared with 84 published values, for cleanly laid metals and a few silicides on 16 semiconductors, and their difference between two semiconductors under one contact was 0.42 eV off (root mean square), or 0.38 eV without two partly finished cases. Diamond, SiC, GaN and ZnO were then set aside, as their barriers had been 0.6 to 1.2 eV off in separate checks of changing the contact, and on the other eleven it was 0.30 eV off, against 0.58 eV for predicting none, with barriers that were 0.16 eV too low on average, and nearly 0.4 eV on ZnS, ZnTe and CdTe. The difference between two contacts on one III–V crystal was worse than predicting none, and so was that between two nitrides or other such compounds on Si or Ge. On Ge, counting a later comparison, six of the seven contacts that were calculated under 0.35 eV measure 0.49 to 0.60. The ordered alloys, InAs, GaSb, AlSb, AlP, BP, BAs, BeTe, CdSe, the polar faces of CdS, compound contacts on any of these but Si and Ge, hole barriers, interface energies and the effect of changing the face are unchecked.", "properties": {"electron barrier": {"bar": "missed, with an error in a change of 0.42 eV, against a bar of 0.40 and 1.50 for predicting no change, once two partly finished cases are counted", "least_change_taken_as_resolved": "0.45 eV"}}, "failed": {"a barrier's change between two contacts on one III–V crystal": "an error in a change of 0.22 eV, against a bar of 0.40 and 0.17 for predicting no change", "a barrier's change between two nitrides or other such compounds on Si or Ge": "an error in a change of 0.36 eV, against a bar of 0.40 and 0.26 for predicting no change"}}, "known_limit": "Where our DFT code holds a lanthanide's 4f shell in the core, it uses pslibrary's PAW files with an added f projector. That projector was set by agreement with VASP, so a repeat in VASP isn't wholly independent.", "notes": ["arsenic's chemical potential is against its layers as r²SCAN relaxed them, which lie much further apart than in grey arsenic", "the 4f electrons of Gd are held in the core, as for a trivalent atom", "every interface is clean and at 0 K; the search lets the outer 3 to 4 Å of each crystal mix, which for a reactive metal can take up most or all of the contact, as that may be only 11 Å thick", "the search is short and can miss the lowest arrangement, and the barriers have no image lowering or band bending", "the k-mesh is shifted to leave out the zone's centre, so states at a band's very edge aren't sampled; a negative barrier means that the Fermi level lies in the band, and its size is rough", "VASP supplied the band edges' small steps from the k-mesh to the true extrema, and the spin–orbit shift", "the learned potential was given Y in place of Gd", "the two mixed elements' chemical potentials differ as the energies of formation of AlAs and GaAs do, or as nearly as the contact allows", "AlGaAs₂ is an ordered crystal, which stands for the alloy with equal parts", "a parent compound's calculated gap is 0.2 to 0.4 eV too narrow, so this crystal's is probably narrower than the real alloy's"], "caution": "Some of these results are doubtful; see the notes after them.", "electron_barrier_eV": 0.41, "hole_barrier_eV": 1.33, "hse06_band_gap_eV": 1.74, "interface_energy_J_per_m2": -0.14, "interface_energy_with_no_reservoir_J_per_m2": 0.71, "values_are": "means over the cells", "cells_without_a_result": 0, "barrier_standard_error_eV": 0.1, "barrier_standard_error_is": "from these cells' scatter", "chemical_potentials_against_the_elements_eV": {"Al": -0.79, "Ga": -0.45, "As": -0.45, "Gd": -0.98, "Si": -0.59}, "cells": [{"contact_face": "(11-20)", "contact_strains_percent": [3.8, -4.0], "area_angstrom2": 96.7, "formula": "Al24As54Ga24Gd31Si40", "electron_barrier_eV": 0.6, "hole_barrier_eV": 1.14, "interface_energy_J_per_m2": -0.27, "rough_electron_barriers_at_the_semiconductors_upper_and_lower_faces_from_the_field_in_its_middle_eV": [0.81, 0.39], "k_mesh": [4, 2, 1], "largest_force_eV_per_angstrom": 0.036, "relaxation_settled": true, "thickest_mixed_layer_angstrom": 2.3, "contact_atoms": 71, "contact_atoms_over_3.6_angstrom_from_the_semiconductors": 52, "structure_from_the_learned_potential": {"lattice_angstrom": [[0.0, 8.029, 0.0], [-12.044, 0.0, 0.0], [1.965, -0.024, 39.649]], "species": ["Si", "Si", "Si", "Si", "Si", "Si", "Si", "Si", "Si", "Si", "Gd", "Gd", "Gd", "Gd", "Gd", "Gd", "As", "As", "As", "As", "As", "As", "Al", "Al", "Al", "Al", "Al", "Al", "As", "As", "As", "As", "As", "As", "Ga", "Ga", "Ga", "Ga", "Ga", "Ga", "As", "As", "As", "As", "As", "As", "Al", "Al", "Al", "Al", "Al", "Al", "As", "As", "As", "As", "As", "As", "Ga", "Ga", "Ga", "Ga", "Ga", "Ga", "As", "As", "As", "As", "As", "As", "Al", "Al", "Al", "Al", "Al", "Al", "As", "As", "As", "As", "As", "As", "Ga", "Ga", "Ga", "Ga", "Ga", "Ga", "As", "As", "As", "As", "As", "As", "Al", "Al", "Al", "Al", "Al", "Al", "As", "As", "As", "As", "As", "As", "Ga", "Gd", "Ga", "Ga", "Ga", "Ga", "Ga", "As", "As", "As", "As", "As", "As", "Gd", "Gd", "Gd", "Gd", "Gd", "Gd", "Si", "Si", "Si", "Si", "Si", "Si", "Si", "Si", "Si", "Si", "Gd", "Gd", "Gd", "Gd", "Gd", "Gd", "Si", "Si", "Si", "Si", "Si", "Si", "Si", "Si", "Si", "Si", "Gd", "Gd", "Gd", "Gd", "Gd", "Gd", "Si", "Si", "Si", "Si", "Si", "Si", "Si", "Si", "Si", "Si", "Gd", "Gd", "Gd", "Gd", "Gd", "Gd"], "cartesian_positions_angstrom": [[-12.038, 4.024, -16.432], [-12.045, 8.039, -15.177], [-8.039, 4.023, -14.936], [-3.996, 4.023, -14.93], [-4.26, 8.04, -14.894], [-7.797, 8.035, -14.901], [-10.419, 4.023, -14.294], [-1.604, 4.022, -14.294], [-2.037, 8.036, -13.934], [-10.008, 8.036, -13.934], [0.004, 2.025, -12.838], [0.002, 6.02, -12.838], [-3.93, 5.992, -12.766], [-8.107, 5.995, -12.768], [-3.929, 2.054, -12.763], [-8.106, 2.049, -12.768], [-6.017, 8.038, -11.664], [-6.02, 4.024, -11.619], [-1.998, 4.024, -11.436], [-10.037, 4.022, -11.438], [-10.05, 0.009, -11.372], [-1.978, 0.01, -11.374], [-6.018, 6.053, -10.042], [-6.018, 1.999, -10.042], [-10.038, 2.069, -9.872], [-1.999, 5.979, -9.872], [-1.998, 2.071, -9.871], [-10.038, 5.978, -9.872], [-4.048, 6.032, -8.56], [-7.99, 2.007, -8.56], [-7.99, 6.032, -8.56], [-4.048, 2.006, -8.56], [-12.041, 2.015, -8.489], [-12.041, 6.025, -8.49], [-8.004, 4.019, -7.111], [-4.036, 4.019, -7.111], [-8.013, 8.034, -7.106], [-4.028, 8.034, -7.104], [-12.042, 8.035, -7.058], [-12.042, 4.02, -7.047], [-10.019, 0.0, -5.683], [-10.012, 4.015, -5.684], [-6.02, 0.0, -5.681], [-6.02, 4.015, -5.68], [-2.02, 0.0, -5.683], [-2.027, 4.015, -5.684], [-10.037, 6.022, -4.256], [-10.037, 2.007, -4.256], [-6.022, 6.022, -4.256], [-6.022, 2.007, -4.256], [-2.007, 6.022, -4.256], [-2.007, 2.007, -4.256], [-8.029, 6.022, -2.844], [-8.029, 2.007, -2.844], [-4.015, 6.022, -2.844], [-4.015, 2.007, -2.844], [-12.044, 6.022, -2.844], [-12.044, 2.007, -2.844], [-8.029, 0.0, -1.422], [-8.029, 4.015, -1.422], [-4.015, 0.0, -1.422], [-4.015, 4.015, -1.422], [0.0, 0.0, -1.422], [0.0, 4.015, -1.422], [-10.037, 0.0, 0.0], [-10.037, 4.015, 0.0], [-6.022, 0.0, 0.0], [-6.022, 4.015, 0.0], [-2.007, 0.0, 0.0], [-2.007, 4.015, 0.0], [-10.037, 6.022, 1.411], [-10.037, 2.007, 1.411], [-6.022, 6.022, 1.411], [-6.022, 2.007, 1.411], [-2.007, 6.022, 1.411], [-2.007, 2.007, 1.411], [-8.029, 6.022, 2.822], [-8.029, 2.007, 2.822], [-4.015, 6.022, 2.822], [-4.015, 2.007, 2.822], [-12.044, 6.022, 2.822], [-12.044, 2.007, 2.822], [-8.029, 0.0, 4.245], [-8.029, 4.015, 4.245], [-4.015, 0.0, 4.245], [-4.015, 4.015, 4.245], [0.0, 0.0, 4.245], [0.0, 4.015, 4.245], [-10.044, -0.005, 5.68], [-10.038, 4.01, 5.673], [-6.044, -0.004, 5.689], [-6.03, 4.01, 5.674], [-1.98, -0.005, 5.666], [-1.998, 4.01, 5.686], [-10.02, 1.997, 7.075], [-10.017, 6.023, 7.076], [-1.974, 6.031, 7.083], [-1.975, 1.988, 7.083], [-6.074, 6.004, 7.092], [-6.076, 2.015, 7.095], [-4.019, 6.088, 8.453], [-4.02, 1.925, 8.455], [-12.013, 2.042, 8.589], [-12.012, 5.971, 8.59], [-8.062, 5.927, 8.596], [-8.067, 2.083, 8.596], [-3.522, 4.007, 9.63], [-10.003, 4.008, 9.893], [-6.557, 3.999, 9.924], [-8.027, 8.02, 9.923], [-1.043, 4.003, 9.927], [0.001, 8.022, 10.028], [-4.037, 8.021, 10.02], [-9.985, 8.011, 11.38], [-2.018, 8.014, 11.374], [-6.086, 8.013, 11.392], [-8.096, 4.008, 12.117], [-12.02, 3.998, 12.204], [-4.127, 4.001, 12.165], [-10.17, 2.043, 13.368], [-10.174, 5.953, 13.37], [-2.058, 5.928, 13.332], [-2.054, 2.069, 13.332], [-5.992, 2.08, 13.355], [-5.996, 5.919, 13.361], [-4.046, 8.01, 14.309], [-12.108, 8.012, 14.349], [-8.144, 3.992, 14.55], [-4.002, 3.994, 14.594], [-9.98, 8.014, 15.49], [-10.353, 3.998, 15.536], [-6.138, 8.015, 15.527], [-1.873, 4.0, 15.623], [-2.06, 8.014, 15.637], [-6.073, 3.999, 15.72], [-4.056, 1.961, 16.695], [-4.055, 6.034, 16.695], [-0.074, 1.954, 16.76], [-0.072, 6.042, 16.76], [-8.066, 1.984, 16.725], [-8.068, 6.011, 16.723], [-10.061, 3.997, 17.864], [-10.099, 8.012, 17.843], [-2.32, 3.997, 17.977], [-2.322, 8.012, 18.012], [-5.656, 3.995, 18.087], [-5.872, 8.009, 17.925], [-7.945, 3.998, 18.943], [-8.021, 8.013, 18.956], [-12.165, 4.0, 18.967], [-12.166, 8.014, 18.979], [-10.08, 2.003, 20.113], [-10.079, 5.992, 20.115], [-6.109, 1.97, 20.135], [-6.11, 6.026, 20.134], [-2.011, 1.996, 20.144], [-2.011, 6.0, 20.143], [-4.073, 3.998, 20.962], [-4.049, 8.012, 20.939], [-8.208, 3.995, 21.305], [-8.21, 8.012, 21.303], [-11.954, 3.995, 21.321], [-11.952, 8.01, 21.32], [-2.086, 4.0, 22.352], [-2.118, 8.015, 22.36], [-6.039, 4.0, 22.344], [-5.99, 8.014, 22.354], [-4.06, 2.021, 23.437], [-4.058, 5.978, 23.439], [-0.114, 1.937, 23.474], [-0.115, 6.059, 23.474], [-7.994, 1.933, 23.468], [-7.995, 6.064, 23.467]]}, "structure_relaxed_in_r2scan": {"lattice_angstrom": [[0.0, 8.029, 0.0], [-12.044, 0.0, 0.0], [1.956, -0.021, 39.712]], "species": ["Si", "Si", "Si", "Si", "Si", "Si", "Si", "Si", "Si", "Si", "Gd", "Gd", "Gd", "Gd", "Gd", "Gd", "As", "As", "As", "As", "As", "As", "Al", "Al", "Al", "Al", "Al", "Al", "As", "As", "As", "As", "As", "As", "Ga", "Ga", "Ga", "Ga", "Ga", "Ga", "As", "As", "As", "As", "As", "As", "Al", "Al", "Al", "Al", "Al", "Al", "As", "As", "As", "As", "As", "As", "Ga", "Ga", "Ga", "Ga", "Ga", "Ga", "As", "As", "As", "As", "As", "As", "Al", "Al", "Al", "Al", "Al", "Al", "As", "As", "As", "As", "As", "As", "Ga", "Ga", "Ga", "Ga", "Ga", "Ga", "As", "As", "As", "As", "As", "As", "Al", "Al", "Al", "Al", "Al", "Al", "As", "As", "As", "As", "As", "As", "Ga", "Gd", "Ga", "Ga", "Ga", "Ga", "Ga", "As", "As", "As", "As", "As", "As", "Gd", "Gd", "Gd", "Gd", "Gd", "Gd", "Si", "Si", "Si", "Si", "Si", "Si", "Si", "Si", "Si", "Si", "Gd", "Gd", "Gd", "Gd", "Gd", "Gd", "Si", "Si", "Si", "Si", "Si", "Si", "Si", "Si", "Si", "Si", "Gd", "Gd", "Gd", "Gd", "Gd", "Gd", "Si", "Si", "Si", "Si", "Si", "Si", "Si", "Si", "Si", "Si", "Gd", "Gd", "Gd", "Gd", "Gd", "Gd"], "cartesian_positions_angstrom": [[-12.048, 4.02, -16.698], [-12.04, 8.035, -15.225], [-8.089, 4.02, -14.912], [-3.949, 4.02, -14.9], [-4.182, 8.035, -14.863], [-7.855, 8.034, -14.865], [-10.519, 4.02, -14.337], [-1.505, 4.02, -14.335], [-1.972, 8.034, -13.9], [-10.064, 8.035, -13.897], [0.004, 2.011, -12.893], [0.004, 6.029, -12.893], [-3.923, 6.01, -12.727], [-8.118, 6.005, -12.735], [-3.924, 2.029, -12.727], [-8.118, 2.033, -12.735], [-6.023, 8.032, -11.547], [-6.021, 4.017, -11.53], [-1.994, 4.017, -11.463], [-10.044, 4.017, -11.464], [-10.041, 0.003, -11.389], [-2.001, 0.003, -11.382], [-6.022, 6.03, -9.984], [-6.022, 2.004, -9.984], [-10.008, 2.083, -9.902], [-2.032, 5.953, -9.898], [-2.032, 2.081, -9.898], [-10.008, 5.951, -9.902], [-4.043, 6.02, -8.516], [-8.001, 2.01, -8.516], [-8.001, 6.022, -8.516], [-4.043, 2.013, -8.516], [-12.041, 2.015, -8.535], [-12.042, 6.017, -8.534], [-8.009, 4.016, -7.089], [-4.036, 4.016, -7.088], [-8.018, 8.03, -7.094], [-4.024, 8.031, -7.096], [-12.044, 8.031, -7.11], [-12.043, 4.016, -7.092], [-10.036, 0.0, -5.686], [-10.03, 4.015, -5.681], [-6.021, 0.0, -5.668], [-6.023, 4.015, -5.657], [-2.007, 0.0, -5.686], [-2.014, 4.015, -5.682], [-10.037, 6.022, -4.256], [-10.037, 2.007, -4.256], [-6.022, 6.022, -4.256], [-6.022, 2.007, -4.256], [-2.007, 6.022, -4.256], [-2.007, 2.007, -4.256], [-8.029, 6.022, -2.844], [-8.029, 2.007, -2.844], [-4.015, 6.022, -2.844], [-4.015, 2.007, -2.844], [-12.044, 6.022, -2.844], [-12.044, 2.007, -2.844], [-8.029, 0.0, -1.422], [-8.029, 4.015, -1.422], [-4.015, 0.0, -1.422], [-4.015, 4.015, -1.422], [0.0, 0.0, -1.422], [0.0, 4.015, -1.422], [-10.037, 0.0, 0.0], [-10.037, 4.015, 0.0], [-6.022, 0.0, 0.0], [-6.022, 4.015, 0.0], [-2.007, 0.0, 0.0], [-2.007, 4.015, 0.0], [-10.037, 6.022, 1.411], [-10.037, 2.007, 1.411], [-6.022, 6.022, 1.411], [-6.022, 2.007, 1.411], [-2.007, 6.022, 1.411], [-2.007, 2.007, 1.411], [-8.029, 6.022, 2.822], [-8.029, 2.007, 2.822], [-4.015, 6.022, 2.822], [-4.015, 2.007, 2.822], [-12.044, 6.022, 2.822], [-12.044, 2.007, 2.822], [-8.029, 0.0, 4.245], [-8.029, 4.015, 4.245], [-4.015, 0.0, 4.245], [-4.015, 4.015, 4.245], [0.0, 0.0, 4.245], [0.0, 4.015, 4.245], [-10.048, -0.002, 5.666], [-10.042, 4.012, 5.643], [-6.039, -0.002, 5.674], [-6.028, 4.012, 5.648], [-1.983, -0.003, 5.652], [-1.998, 4.011, 5.668], [-10.023, 2.01, 7.064], [-10.024, 6.013, 7.062], [-1.973, 6.032, 7.077], [-1.973, 1.991, 7.079], [-6.066, 6.001, 7.078], [-6.067, 2.022, 7.08], [-4.018, 6.079, 8.436], [-4.018, 1.94, 8.438], [-12.014, 2.051, 8.569], [-12.015, 5.968, 8.567], [-8.057, 5.927, 8.543], [-8.058, 2.095, 8.547], [-3.495, 4.01, 9.641], [-9.938, 4.014, 9.926], [-6.503, 4.013, 9.921], [-8.026, 8.024, 9.87], [-1.025, 4.009, 9.941], [0.018, 8.023, 10.007], [-4.029, 8.023, 9.989], [-9.959, 8.011, 11.334], [-2.014, 8.017, 11.316], [-6.083, 8.016, 11.318], [-8.05, 4.0, 12.116], [-12.018, 4.002, 12.209], [-4.077, 4.0, 12.2], [-10.127, 2.038, 13.379], [-10.127, 5.961, 13.381], [-2.034, 5.966, 13.344], [-2.033, 2.035, 13.345], [-6.002, 2.059, 13.341], [-6.003, 5.941, 13.341], [-4.045, 8.014, 14.42], [-12.081, 8.014, 14.382], [-8.13, 3.999, 14.532], [-3.991, 4.0, 14.606], [-9.968, 8.014, 15.531], [-10.289, 3.999, 15.576], [-6.156, 8.014, 15.543], [-1.87, 3.999, 15.644], [-2.039, 8.014, 15.641], [-6.063, 3.999, 15.698], [-4.053, 1.973, 16.706], [-4.053, 6.025, 16.707], [-0.055, 1.96, 16.799], [-0.055, 6.038, 16.799], [-8.072, 2.015, 16.767], [-8.073, 5.982, 16.767], [-10.088, 3.999, 17.909], [-10.086, 8.013, 17.874], [-2.289, 3.999, 17.994], [-2.275, 8.014, 18.016], [-5.792, 3.999, 18.029], [-5.888, 8.014, 17.931], [-7.992, 3.999, 18.982], [-8.021, 8.013, 18.984], [-12.166, 3.999, 18.992], [-12.155, 8.014, 19.014], [-10.092, 2.015, 20.187], [-10.092, 5.982, 20.187], [-6.112, 1.981, 20.183], [-6.113, 6.017, 20.184], [-2.013, 1.997, 20.198], [-2.013, 6.0, 20.198], [-4.068, 3.998, 21.156], [-4.063, 8.013, 21.075], [-8.144, 3.998, 21.335], [-8.159, 8.013, 21.32], [-12.036, 3.998, 21.348], [-11.994, 8.013, 21.348], [-2.082, 3.998, 22.462], [-2.112, 8.013, 22.455], [-6.051, 3.998, 22.448], [-6.012, 8.013, 22.454], [-4.067, 2.018, 23.538], [-4.067, 5.979, 23.538], [-0.114, 1.934, 23.536], [-0.114, 6.063, 23.536], [-8.021, 1.937, 23.521], [-8.021, 6.06, 23.521]]}}, {"contact_face": "(11-20)", "contact_strains_percent": [3.8, -4.0], "area_angstrom2": 96.7, "formula": "Al24As54Ga24Gd30Si39", "electron_barrier_eV": 0.25, "hole_barrier_eV": 1.49, "interface_energy_J_per_m2": -0.23, "rough_electron_barriers_at_the_semiconductors_upper_and_lower_faces_from_the_field_in_its_middle_eV": [0.31, 0.19], "k_mesh": [4, 2, 1], "largest_force_eV_per_angstrom": 0.091, "relaxation_settled": true, "thickest_mixed_layer_angstrom": 0.0, "contact_atoms": 69, "contact_atoms_over_3.6_angstrom_from_the_semiconductors": 50, "structure_from_the_learned_potential": {"lattice_angstrom": [[8.029, 0.0, 0.0], [0.0, 12.044, 0.0], [4.006, -0.035, 38.94]], "species": ["Si", "Si", "Si", "Si", "Si", "Si", "Si", "Si", "Si", "Gd", "Gd", "Gd", "Gd", "Gd", "Gd", "As", "As", "As", "As", "As", "As", "Al", "Al", "Al", "Al", "Al", "Al", "As", "As", "As", "As", "As", "As", "Ga", "Ga", "Ga", "Ga", "Ga", "Ga", "As", "As", "As", "As", "As", "As", "Al", "Al", "Al", "Al", "Al", "Al", "As", "As", "As", "As", "As", "As", "Ga", "Ga", "Ga", "Ga", "Ga", "Ga", "As", "As", "As", "As", "As", "As", "Al", "Al", "Al", "Al", "Al", "Al", "As", "As", "As", "As", "As", "As", "Ga", "Ga", "Ga", "Ga", "Ga", "Ga", "As", "As", "As", "As", "As", "As", "Al", "Al", "Al", "Al", "Al", "Al", "As", "As", "As", "As", "As", "As", "Ga", "Ga", "Ga", "Ga", "Ga", "Ga", "As", "As", "As", "As", "As", "As", "Gd", "Gd", "Gd", "Gd", "Gd", "Gd", "Si", "Si", "Si", "Si", "Si", "Si", "Si", "Si", "Si", "Si", "Gd", "Gd", "Gd", "Gd", "Gd", "Gd", "Si", "Si", "Si", "Si", "Si", "Si", "Si", "Si", "Si", "Si", "Gd", "Gd", "Gd", "Gd", "Gd", "Gd", "Si", "Si", "Si", "Si", "Si", "Si", "Si", "Si", "Si", "Si", "Gd", "Gd", "Gd", "Gd", "Gd", "Gd"], "cartesian_positions_angstrom": [[6.024, 10.083, -16.515], [2.013, 10.045, -14.939], [2.012, 5.991, -14.839], [6.026, 5.954, -14.801], [6.026, 1.982, -14.803], [2.011, 2.246, -14.775], [6.022, 11.572, -14.232], [6.024, 8.275, -13.999], [2.005, 0.045, -13.858], [0.025, 10.078, -12.73], [4.016, 6.073, -12.696], [0.005, 6.076, -12.697], [3.997, 10.079, -12.728], [8.007, 1.943, -12.674], [4.044, 1.943, -12.674], [6.025, 4.033, -11.586], [2.01, 4.02, -11.601], [2.011, 8.023, -11.551], [6.03, 0.034, -11.422], [6.025, 8.014, -11.4], [2.017, 0.014, -11.321], [2.011, 6.006, -9.973], [6.026, 2.104, -9.923], [6.025, 5.924, -9.924], [2.011, 2.164, -9.918], [6.027, 10.074, -9.912], [2.011, 9.915, -9.906], [4.008, 6.018, -8.549], [0.012, 6.019, -8.55], [4.016, 2.033, -8.533], [0.004, 2.032, -8.534], [4.018, 10.031, -8.53], [0.004, 10.031, -8.529], [0.008, 0.011, -7.098], [4.011, 0.011, -7.098], [4.02, 8.018, -7.089], [8.028, 8.018, -7.088], [4.013, 4.03, -7.078], [0.005, 4.03, -7.079], [6.025, 0.002, -5.696], [6.025, 4.018, -5.679], [6.024, 8.025, -5.682], [2.01, 0.003, -5.687], [2.009, 4.016, -5.674], [2.01, 8.026, -5.687], [6.022, 10.037, -4.256], [6.022, 2.007, -4.256], [6.022, 6.022, -4.256], [2.007, 10.037, -4.256], [2.007, 2.007, -4.256], [2.007, 6.022, -4.256], [0.0, 10.037, -2.844], [0.0, 2.007, -2.844], [0.0, 6.022, -2.844], [4.015, 10.037, -2.844], [4.015, 2.007, -2.844], [4.015, 6.022, -2.844], [0.0, 0.0, -1.422], [8.029, 4.015, -1.422], [8.029, 8.029, -1.422], [4.015, 12.044, -1.422], [4.015, 4.015, -1.422], [4.015, 8.029, -1.422], [6.022, 0.0, 0.0], [6.022, 4.015, 0.0], [6.022, 8.029, 0.0], [2.007, 0.0, 0.0], [2.007, 4.015, 0.0], [2.007, 8.029, 0.0], [6.022, 10.037, 1.411], [6.022, 2.007, 1.411], [6.022, 6.022, 1.411], [2.007, 10.037, 1.411], [2.007, 2.007, 1.411], [2.007, 6.022, 1.411], [0.0, 10.037, 2.822], [0.0, 2.007, 2.822], [0.0, 6.022, 2.822], [4.015, 10.037, 2.822], [4.015, 2.007, 2.822], [4.015, 6.022, 2.822], [0.0, 0.0, 4.245], [8.029, 4.015, 4.245], [8.029, 8.029, 4.245], [4.015, 12.044, 4.245], [4.015, 4.015, 4.245], [4.015, 8.029, 4.245], [6.023, -0.011, 5.685], [6.023, 3.999, 5.694], [6.023, 8.044, 5.694], [2.008, -0.023, 5.694], [2.008, 4.02, 5.694], [2.008, 8.032, 5.685], [2.005, 1.998, 7.058], [6.02, 6.022, 7.055], [2.004, 6.039, 7.079], [6.02, 1.982, 7.082], [2.005, 10.015, 7.103], [6.019, 10.05, 7.102], [8.039, 1.97, 8.508], [4.024, 6.041, 8.505], [8.014, 6.042, 8.507], [4.0, 1.969, 8.51], [4.012, 10.03, 8.556], [8.025, 10.028, 8.556], [8.024, 4.007, 9.842], [4.016, 4.008, 9.842], [4.14, 8.017, 9.952], [0.126, -0.004, 9.956], [7.898, 8.016, 9.956], [3.88, -0.005, 9.959], [6.02, 4.001, 11.435], [2.005, 8.005, 11.42], [2.005, 4.02, 11.436], [6.019, 0.008, 11.43], [6.016, 8.01, 11.675], [2.001, 0.0, 11.676], [8.026, 10.019, 12.753], [4.003, 10.02, 12.755], [3.991, 5.997, 12.806], [8.04, 5.996, 12.808], [4.03, 2.008, 12.806], [-0.03, 2.009, 12.808], [2.002, 3.958, 13.94], [2.001, 8.044, 13.931], [6.017, 4.039, 13.952], [6.016, 11.972, 13.934], [2.0, 10.27, 14.887], [6.016, 9.73, 14.877], [6.013, 6.195, 14.973], [2.001, 1.812, 14.971], [6.016, 1.982, 15.101], [2.0, 5.999, 15.117], [4.01, 3.998, 16.111], [8.021, 4.001, 16.112], [3.988, 7.993, 16.163], [8.042, 7.992, 16.164], [4.018, -0.001, 16.155], [8.013, -0.002, 16.154], [6.015, 10.044, 17.235], [2.001, 9.99, 17.247], [6.015, 2.37, 17.488], [2.0, 2.211, 17.348], [6.016, 5.791, 17.353], [2.003, 5.598, 17.519], [6.016, 12.145, 18.35], [2.002, 12.076, 18.37], [6.017, 7.962, 18.379], [2.002, 7.888, 18.362], [3.997, 10.024, 19.518], [8.034, 10.024, 19.518], [3.992, 1.952, 19.543], [8.038, 1.952, 19.543], [4.028, 6.06, 19.558], [8.004, 6.059, 19.557], [6.015, 3.998, 20.332], [2.001, 4.018, 20.368], [6.017, 8.159, 20.73], [2.002, 8.131, 20.719], [6.018, 11.904, 20.69], [2.002, 11.927, 20.727], [6.016, 5.953, 21.77], [2.002, 5.987, 21.776], [6.016, 2.061, 21.753], [2.001, 2.046, 21.778], [4.01, 4.009, 22.836], [8.024, 4.009, 22.836], [4.051, 7.964, 22.904], [7.981, 7.963, 22.905], [4.083, 0.062, 22.876], [7.948, 0.062, 22.877]]}, "structure_relaxed_in_r2scan": {"lattice_angstrom": [[8.029, 0.0, 0.0], [0.0, 12.044, 0.0], [4.009, -0.006, 39.008]], "species": ["Si", "Si", "Si", "Si", "Si", "Si", "Si", "Si", "Si", "Gd", "Gd", "Gd", "Gd", "Gd", "Gd", "As", "As", "As", "As", "As", "As", "Al", "Al", "Al", "Al", "Al", "Al", "As", "As", "As", "As", "As", "As", "Ga", "Ga", "Ga", "Ga", "Ga", "Ga", "As", "As", "As", "As", "As", "As", "Al", "Al", "Al", "Al", "Al", "Al", "As", "As", "As", "As", "As", "As", "Ga", "Ga", "Ga", "Ga", "Ga", "Ga", "As", "As", "As", "As", "As", "As", "Al", "Al", "Al", "Al", "Al", "Al", "As", "As", "As", "As", "As", "As", "Ga", "Ga", "Ga", "Ga", "Ga", "Ga", "As", "As", "As", "As", "As", "As", "Al", "Al", "Al", "Al", "Al", "Al", "As", "As", "As", "As", "As", "As", "Ga", "Ga", "Ga", "Ga", "Ga", "Ga", "As", "As", "As", "As", "As", "As", "Gd", "Gd", "Gd", "Gd", "Gd", "Gd", "Si", "Si", "Si", "Si", "Si", "Si", "Si", "Si", "Si", "Si", "Gd", "Gd", "Gd", "Gd", "Gd", "Gd", "Si", "Si", "Si", "Si", "Si", "Si", "Si", "Si", "Si", "Si", "Gd", "Gd", "Gd", "Gd", "Gd", "Gd", "Si", "Si", "Si", "Si", "Si", "Si", "Si", "Si", "Si", "Si", "Gd", "Gd", "Gd", "Gd", "Gd", "Gd"], "cartesian_positions_angstrom": [[6.024, 10.07, -16.716], [2.009, 10.002, -14.899], [2.009, 6.002, -14.804], [6.024, 5.94, -14.782], [6.024, 1.906, -14.79], [2.009, 2.222, -14.758], [6.024, 11.391, -14.29], [6.024, 8.25, -13.982], [2.009, 0.017, -13.851], [0.027, 10.059, -12.704], [4.028, 6.09, -12.672], [-0.01, 6.09, -12.672], [3.991, 10.059, -12.704], [8.016, 1.94, -12.665], [4.032, 1.939, -12.666], [6.024, 4.026, -11.535], [2.009, 4.033, -11.547], [2.009, 7.998, -11.49], [6.024, 0.033, -11.449], [6.024, 8.0, -11.381], [2.009, 0.028, -11.332], [2.009, 5.998, -9.948], [6.023, 2.087, -9.925], [6.023, 5.913, -9.914], [2.009, 2.165, -9.925], [6.024, 10.08, -9.948], [2.009, 9.921, -9.926], [4.01, 6.013, -8.518], [0.007, 6.013, -8.518], [4.014, 2.029, -8.517], [0.003, 2.029, -8.517], [4.019, 10.038, -8.529], [-0.002, 10.038, -8.529], [0.007, 0.007, -7.108], [4.009, 0.007, -7.108], [4.024, 8.026, -7.102], [8.022, 8.026, -7.102], [4.012, 4.023, -7.079], [0.004, 4.023, -7.079], [6.023, 0.002, -5.686], [6.023, 4.016, -5.666], [6.023, 8.028, -5.672], [2.008, 0.002, -5.677], [2.008, 4.016, -5.66], [2.008, 8.03, -5.683], [6.022, 10.037, -4.256], [6.022, 2.007, -4.256], [6.022, 6.022, -4.256], [2.007, 10.037, -4.256], [2.007, 2.007, -4.256], [2.007, 6.022, -4.256], [0.0, 10.037, -2.844], [0.0, 2.007, -2.844], [0.0, 6.022, -2.844], [4.015, 10.037, -2.844], [4.015, 2.007, -2.844], [4.015, 6.022, -2.844], [0.0, 0.0, -1.422], [8.029, 4.015, -1.422], [8.029, 8.029, -1.422], [4.015, 12.044, -1.422], [4.015, 4.015, -1.422], [4.015, 8.029, -1.422], [6.022, 0.0, 0.0], [6.022, 4.015, 0.0], [6.022, 8.029, 0.0], [2.007, 0.0, 0.0], [2.007, 4.015, 0.0], [2.007, 8.029, 0.0], [6.022, 10.037, 1.411], [6.022, 2.007, 1.411], [6.022, 6.022, 1.411], [2.007, 10.037, 1.411], [2.007, 2.007, 1.411], [2.007, 6.022, 1.411], [0.0, 10.037, 2.822], [0.0, 2.007, 2.822], [0.0, 6.022, 2.822], [4.015, 10.037, 2.822], [4.015, 2.007, 2.822], [4.015, 6.022, 2.822], [0.0, 0.0, 4.245], [8.029, 4.015, 4.245], [8.029, 8.029, 4.245], [4.015, 12.044, 4.245], [4.015, 4.015, 4.245], [4.015, 8.029, 4.245], [6.022, 0.003, 5.656], [6.022, 3.998, 5.674], [6.022, 8.041, 5.667], [2.007, -0.019, 5.666], [2.007, 4.023, 5.674], [2.007, 8.021, 5.658], [2.008, 1.997, 7.059], [6.023, 6.022, 7.059], [2.008, 6.036, 7.094], [6.023, 1.984, 7.094], [2.007, 10.011, 7.082], [6.022, 10.057, 7.08], [8.047, 1.964, 8.488], [4.032, 6.048, 8.487], [8.014, 6.048, 8.487], [3.999, 1.964, 8.489], [4.016, 10.032, 8.496], [8.027, 10.032, 8.496], [8.028, 4.005, 9.841], [4.017, 4.006, 9.841], [4.12, 8.04, 9.942], [0.111, -0.027, 9.95], [7.922, 8.04, 9.942], [3.902, -0.027, 9.95], [6.023, 3.988, 11.384], [2.006, 8.016, 11.367], [2.008, 4.024, 11.382], [6.021, -0.006, 11.389], [6.021, 8.001, 11.589], [2.006, 0.008, 11.597], [8.033, 10.017, 12.781], [4.005, 10.017, 12.78], [3.99, 5.976, 12.806], [8.049, 5.976, 12.805], [4.034, 2.036, 12.798], [-0.025, 2.036, 12.798], [2.004, 3.974, 13.955], [2.004, 8.009, 13.876], [6.018, 4.043, 13.968], [6.018, 12.018, 13.882], [2.004, 10.188, 14.944], [6.018, 9.81, 14.929], [6.018, 6.183, 14.997], [2.003, 1.833, 14.99], [6.018, 1.995, 15.095], [2.004, 6.008, 15.106], [4.01, 4.004, 16.109], [8.028, 4.005, 16.108], [3.976, 7.998, 16.192], [8.062, 7.999, 16.192], [4.039, -0.002, 16.177], [7.999, -0.003, 16.177], [6.019, 10.023, 17.276], [2.004, 10.015, 17.303], [6.019, 2.261, 17.465], [2.004, 2.201, 17.367], [6.019, 5.805, 17.376], [2.004, 5.739, 17.487], [6.019, 12.104, 18.391], [2.004, 12.092, 18.387], [6.019, 7.961, 18.404], [2.004, 7.939, 18.408], [3.988, 10.026, 19.58], [8.05, 10.026, 19.58], [4.005, 1.956, 19.596], [8.032, 1.956, 19.596], [4.016, 6.059, 19.614], [8.021, 6.059, 19.614], [6.019, 4.016, 20.503], [2.004, 4.001, 20.548], [6.019, 8.116, 20.764], [2.004, 8.082, 20.763], [6.019, 11.935, 20.728], [2.004, 11.992, 20.748], [6.019, 5.98, 21.889], [2.004, 5.986, 21.872], [6.019, 2.059, 21.859], [2.004, 2.03, 21.876], [4.001, 4.008, 22.933], [8.036, 4.008, 22.933], [4.027, 7.995, 22.97], [8.01, 7.995, 22.97], [4.086, 0.043, 22.946], [7.951, 0.043, 22.946]]}}, {"contact_face": "(11-21)", "contact_strains_percent": [6.0, -2.1], "area_angstrom2": 64.5, "formula": "Al16As36Ga16Gd22Si26", "electron_barrier_eV": 0.39, "hole_barrier_eV": 1.35, "interface_energy_J_per_m2": 0.08, "k_mesh": [4, 4, 1], "largest_force_eV_per_angstrom": 0.034, "relaxation_settled": true, "thickest_mixed_layer_angstrom": 1.6, "contact_atoms": 48, "contact_atoms_over_3.6_angstrom_from_the_semiconductors": 33, "structure_from_the_learned_potential": {"lattice_angstrom": [[8.029, 0.0, 0.0], [0.0, 8.029, 0.0], [3.319, -0.862, 40.627]], "species": ["Si", "Si", "Gd", "Gd", "Gd", "Si", "Si", "Si", "Si", "Gd", "Gd", "Gd", "Gd", "As", "As", "As", "As", "Gd", "Al", "Al", "Al", "Al", "As", "As", "As", "As", "Ga", "Ga", "Ga", "Ga", "As", "As", "As", "As", "Al", "Al", "Al", "Al", "As", "As", "As", "As", "Ga", "Ga", "Ga", "Ga", "As", "As", "As", "As", "Al", "Al", "Al", "Al", "As", "As", "As", "As", "Ga", "Ga", "Ga", "Ga", "As", "As", "As", "As", "Al", "Al", "Al", "Al", "As", "As", "As", "As", "Ga", "Ga", "Ga", "Ga", "Gd", "As", "As", "As", "Gd", "As", "Si", "Gd", "Gd", "Gd", "Si", "Si", "Si", "Si", "Si", "Si", "Gd", "Gd", "Gd", "Si", "Si", "Si", "Si", "Si", "Gd", "Gd", "Gd", "Si", "Si", "Si", "Si", "Si", "Gd", "Gd", "Gd", "Si", "Si", "Si"], "cartesian_positions_angstrom": [[5.617, 2.558, -16.618], [0.013, 0.09, -16.602], [4.997, 7.457, -16.537], [2.388, 2.148, -16.35], [7.617, 5.0, -16.325], [1.986, 6.93, -15.868], [4.489, 4.474, -15.718], [7.625, 2.236, -15.224], [3.264, 0.147, -14.431], [5.07, 2.179, -13.636], [0.459, 8.001, -13.501], [4.829, 5.985, -13.251], [0.623, 3.961, -13.019], [2.28, 1.948, -12.184], [2.159, 6.105, -12.093], [6.126, 0.023, -11.571], [6.157, 4.019, -11.56], [3.418, 0.032, -10.598], [6.128, 2.07, -10.046], [6.127, 5.988, -10.038], [1.98, 2.761, -9.852], [1.96, 5.283, -9.803], [4.073, 2.033, -8.57], [4.064, 6.021, -8.568], [0.028, 1.997, -8.548], [0.005, 6.027, -8.52], [7.971, 4.004, -7.117], [0.027, 8.037, -7.113], [4.042, 0.009, -7.069], [4.015, 4.028, -7.05], [6.056, 0.002, -5.686], [6.016, 4.013, -5.658], [2.02, 0.001, -5.685], [1.971, 4.015, -5.702], [6.022, 6.022, -4.256], [6.022, 2.007, -4.256], [2.007, 6.022, -4.256], [2.007, 2.007, -4.256], [0.0, 6.022, -2.844], [0.0, 2.007, -2.844], [4.015, 6.022, -2.844], [4.015, 2.007, -2.844], [0.0, 0.0, -1.422], [0.0, 4.015, -1.422], [4.015, 0.0, -1.422], [4.015, 4.015, -1.422], [6.022, 0.0, 0.0], [6.022, 4.015, 0.0], [2.007, 0.0, 0.0], [2.007, 4.015, 0.0], [6.022, 6.022, 1.411], [6.022, 2.007, 1.411], [2.007, 6.022, 1.411], [2.007, 2.007, 1.411], [0.0, 6.022, 2.822], [0.0, 2.007, 2.822], [4.015, 6.022, 2.822], [4.015, 2.007, 2.822], [0.0, 0.0, 4.245], [0.0, 4.015, 4.245], [4.015, 0.0, 4.245], [4.015, 4.015, 4.245], [6.025, -0.0, 5.675], [6.026, 4.044, 5.708], [2.008, -0.035, 5.699], [2.004, 4.005, 5.672], [5.958, 2.007, 7.05], [2.034, 2.0, 7.048], [1.996, 5.975, 7.104], [6.034, 6.062, 7.116], [8.024, 1.985, 8.488], [4.012, 6.041, 8.493], [8.027, 6.041, 8.593], [3.983, 1.965, 8.604], [0.857, 0.045, 9.834], [0.048, 3.962, 9.959], [4.026, 4.11, 9.962], [3.279, 7.841, 10.009], [6.005, 1.374, 10.597], [2.052, 4.351, 11.383], [6.05, 4.017, 11.536], [4.4, 7.83, 12.165], [7.86, 6.112, 12.215], [0.093, 0.81, 12.302], [2.46, 3.355, 13.534], [4.586, 5.569, 13.949], [7.47, 2.97, 14.069], [2.231, 0.407, 14.058], [4.492, 2.33, 14.24], [1.599, 5.393, 14.411], [6.982, 7.991, 14.427], [5.329, 3.646, 16.059], [0.325, 0.848, 16.232], [2.569, 6.636, 16.26], [7.6, 5.919, 16.435], [2.295, 3.383, 16.586], [5.081, 0.627, 16.594], [4.574, 5.634, 17.018], [7.335, 2.871, 17.039], [2.777, 1.078, 18.432], [5.965, 6.478, 18.845], [0.141, 4.274, 18.849], [5.206, 3.511, 19.092], [7.877, 0.923, 19.184], [2.63, 6.177, 19.184], [2.16, 3.119, 19.566], [4.821, 0.459, 19.567], [0.305, 6.633, 20.964], [3.513, 3.998, 21.434], [5.713, 1.789, 21.412], [2.742, 1.044, 21.691], [5.4, 6.495, 21.752], [0.183, 3.696, 21.771], [7.728, 0.652, 22.13], [2.375, 6.025, 22.102], [5.83, 4.106, 23.447]]}, "structure_relaxed_in_r2scan": {"lattice_angstrom": [[8.029, 0.0, 0.0], [0.0, 8.029, 0.0], [3.236, -0.923, 40.808]], "species": ["Si", "Si", "Gd", "Gd", "Gd", "Si", "Si", "Si", "Si", "Gd", "Gd", "Gd", "Gd", "As", "As", "As", "As", "Gd", "Al", "Al", "Al", "Al", "As", "As", "As", "As", "Ga", "Ga", "Ga", "Ga", "As", "As", "As", "As", "Al", "Al", "Al", "Al", "As", "As", "As", "As", "Ga", "Ga", "Ga", "Ga", "As", "As", "As", "As", "Al", "Al", "Al", "Al", "As", "As", "As", "As", "Ga", "Ga", "Ga", "Ga", "As", "As", "As", "As", "Al", "Al", "Al", "Al", "As", "As", "As", "As", "Ga", "Ga", "Ga", "Ga", "Gd", "As", "As", "As", "Gd", "As", "Si", "Gd", "Gd", "Gd", "Si", "Si", "Si", "Si", "Si", "Si", "Gd", "Gd", "Gd", "Si", "Si", "Si", "Si", "Si", "Gd", "Gd", "Gd", "Si", "Si", "Si", "Si", "Si", "Gd", "Gd", "Gd", "Si", "Si", "Si"], "cartesian_positions_angstrom": [[5.605, 2.61, -16.658], [0.106, 0.086, -16.668], [5.09, 7.541, -16.557], [2.438, 2.181, -16.363], [7.697, 5.018, -16.38], [2.034, 6.914, -15.863], [4.531, 4.523, -15.775], [7.595, 2.183, -15.314], [3.27, 0.16, -14.382], [5.066, 2.188, -13.694], [0.42, 7.944, -13.6], [4.738, 5.943, -13.282], [0.513, 3.949, -13.058], [2.207, 1.973, -12.216], [2.069, 6.047, -12.06], [6.185, 0.016, -11.557], [6.109, 4.004, -11.488], [3.41, 0.038, -10.739], [6.107, 2.023, -10.031], [6.119, 6.01, -10.042], [1.963, 2.732, -9.851], [1.962, 5.26, -9.775], [4.052, 2.023, -8.56], [4.062, 6.023, -8.562], [0.01, 1.986, -8.526], [-0.006, 6.025, -8.506], [7.967, 4.0, -7.11], [0.01, 8.028, -7.105], [4.026, 0.005, -7.097], [4.036, 4.023, -7.081], [6.034, 0.001, -5.675], [6.012, 4.012, -5.642], [2.014, 0.0, -5.68], [1.988, 4.015, -5.704], [6.022, 6.022, -4.256], [6.022, 2.007, -4.256], [2.007, 6.022, -4.256], [2.007, 2.007, -4.256], [0.0, 6.022, -2.844], [0.0, 2.007, -2.844], [4.015, 6.022, -2.844], [4.015, 2.007, -2.844], [0.0, 0.0, -1.422], [0.0, 4.015, -1.422], [4.015, 0.0, -1.422], [4.015, 4.015, -1.422], [6.022, 0.0, 0.0], [6.022, 4.015, 0.0], [2.007, 0.0, 0.0], [2.007, 4.015, 0.0], [6.022, 6.022, 1.411], [6.022, 2.007, 1.411], [2.007, 6.022, 1.411], [2.007, 2.007, 1.411], [0.0, 6.022, 2.822], [0.0, 2.007, 2.822], [4.015, 6.022, 2.822], [4.015, 2.007, 2.822], [0.0, 0.0, 4.245], [0.0, 4.015, 4.245], [4.015, 0.0, 4.245], [4.015, 4.015, 4.245], [6.028, 0.008, 5.659], [6.03, 4.057, 5.664], [2.013, -0.019, 5.684], [2.012, 4.026, 5.636], [5.998, 2.034, 7.034], [2.07, 2.032, 7.031], [2.009, 5.982, 7.11], [6.08, 6.058, 7.11], [8.062, 2.072, 8.399], [4.059, 5.987, 8.438], [8.049, 6.065, 8.59], [4.021, 1.98, 8.557], [0.973, 0.116, 9.713], [0.113, 3.999, 10.003], [4.024, 4.098, 9.98], [3.38, 7.812, 9.952], [6.086, 1.396, 10.556], [2.079, 4.558, 11.412], [6.026, 4.017, 11.53], [4.532, 7.765, 12.139], [7.664, 6.284, 12.332], [0.375, 0.901, 11.949], [2.292, 3.34, 13.491], [4.439, 5.528, 14.052], [7.329, 2.797, 14.07], [2.192, 0.38, 14.038], [4.317, 2.442, 14.377], [1.448, 5.354, 14.438], [6.92, 7.902, 14.62], [5.328, 3.656, 16.147], [0.325, 0.756, 16.306], [2.489, 6.547, 16.276], [7.496, 5.816, 16.574], [2.284, 3.361, 16.658], [5.05, 0.618, 16.692], [4.502, 5.622, 17.098], [7.306, 2.78, 17.092], [2.782, 1.11, 18.587], [5.817, 6.471, 18.926], [0.122, 4.135, 18.912], [5.143, 3.472, 19.162], [7.824, 0.914, 19.312], [2.582, 6.142, 19.307], [2.132, 3.111, 19.687], [4.782, 0.445, 19.702], [0.37, 6.718, 21.182], [3.432, 4.008, 21.528], [5.673, 1.753, 21.536], [2.684, 1.013, 21.804], [5.39, 6.505, 21.909], [0.181, 3.711, 21.895], [7.677, 0.68, 22.296], [2.37, 6.016, 22.279], [5.816, 4.088, 23.546]]}}], "notes_on_the_results": {"notes": ["in cells 1, 2 and 3 the two interfaces together are rich in the semiconductor's anions, as the search could choose among a face's endings and add atoms; a real contact with fewer to draw on could have another barrier", "in 2 of its 3 cells the two crystals have mixed, so the interface isn't abrupt: the barrier there is that of the mixed layer found, and not of the contact's own crystal and face, and the interface energy includes the heat of that reaction, as far as this thin cell and short search let it go", "the search could add or remove atoms at the chemical potentials given, as if from a reservoir, and the interface energy includes what that gained; had the two crystals been their only source, with pure elements left over or the alloy's proportions shifted, the same cells would give 0.71 J/m², or less if those elements reacted in turn", "along (001) this ordered alloy is a stack of pure planes, and the search tried only three of each face's four endings, so which parent compound's layer meets the contact, and a surplus of up to a plane, may come from that limit or from only a slight preference"]}, "run_times": ["structure search with the learned potential PET-MAD, 3 runs (116 to 173 atoms): 310 to 876 s each on 16 vCPUs (AMD EPYC, Intel Xeon).", "r²SCAN relaxation in our DFT code, 3 runs (116 to 173 atoms): 455 to 2,398 s each on 16 vCPUs (AMD EPYC).", "r²SCAN single point in our DFT code, 3 runs (116 to 173 atoms): 965 to 1,594 s each on 16 vCPUs (AMD EPYC, Intel Xeon)."]}